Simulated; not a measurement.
{"formula": "Ba9Ge4O", "space_group": "I4/m", "property": "surface energy and band edges", "of": {"face": "(0 0 1)", "termination": "Ba9Ge4O, with Ba9Ge4O at 2.80 Å beneath it as cut"}, "method": {"name": "r²SCAN on a slab, with HSE06 for the band edges that are marked so", "program": "dft", "known_error": "In our tests on ten faces, ionisation energies were on average 0.4 eV off in HSE06 and 0.8 in r²SCAN, and up to 1.1 and 1.7 too low (MgO), and seven faces' affinities 0.3 and 0.4 eV off on average, and up to 0.9 and 1.2; the surface energy is untested."}, "notes": ["The band edges are the crystal's own, and leave out the face's states in the gap.", "The cut breaks 8.8 Ba–Ge (3.40 to 3.49 Å) and 1.1 Ba–O (2.80 Å) bonds per nm², besides 4.4 Ba–Ba (3.74 Å) and 4.4 Ba–Ge (4.07 Å) contacts, for the two new faces together.", "The slab is bare and stoichiometric. A learned potential (PET-OMat) chose its cut and starting positions, from which r²SCAN relaxed it, with its middle held. A reconstruction may have been missed."], "caution": "The crystal's structure or ground state is in some doubt; see the notes after the results.", "structure": {"cell": {"a": 13.491, "c": 5.591}, "sites": [["Ba", "2a", 0, 0, 0], ["Ba", "8h", 0.1204, 0.3543, 0], ["Ba", "8h", 0.3289, 0.607, 0], ["Ge", "8h", 0.0993, 0.7559, 0], ["O", "2b", 0, 0, 0.5]], "relaxed_in": "r²SCAN", "starting_structure": "a calculated one, made by putting other elements into a structure from the Materials Project or the Crystallography Open Database and relaxing it with the learned potential PET-OMat", "slab": {"atoms": 84, "thickness_A": 16.8, "surface_cell": {"a": 13.49, "b": 13.49, "gamma": 90.0}}}, "values": {"surface_energy_J_per_m2": 0.52, "ionisation_energy_eV": 2.49, "electron_affinity_eV": 2.17, "ionisation_energy_hse06_eV": 2.61, "electron_affinity_hse06_eV": 2.18, "gap_at_face_eV": 0.21, "filled_surface_states_above_valence_top_eV": 0.1, "tensile_surface_stress_averaged_over_directions_N_per_m": 0.7, "outer_atoms_move_out_from_slab_middle_A": {"O": -0.23, "Ba": {"least": -0.28, "greatest": 0.48}, "Ge": -0.22}}, "ground_state": {"method": "r²SCAN", "program": "dft", "energy_above_hull_meV_per_atom": 31, "magnetic_order": "none"}, "notes_on_the_results": {"notes": ["The remaining notes are on the crystal's structure and ground state.", "In r²SCAN, a gap as narrow as this crystal's is often half the real one, or less."]}, "run_times": {"this_property": ["The learned potential PET-OMat, first guess at the structure, which DFT may not use (14 atoms): 11 s on 4 vCPUs (AMD EPYC).", "The learned potential PET-OMat, screening and relaxations of candidate slabs, 4 runs (at most 128 atoms): from 47 s (1 face) to 7.6 min (13 faces) on 16 vCPUs, summing to 12 min.", "r²SCAN relaxation in a fixed cell, 9 runs (cell with vacuum): from 37 s (28 atoms, 21 k-points, 5 steps) to 13 min (84 atoms, 12 k-points, 7 steps) on 16 vCPUs, summing to 26 min.", "r²SCAN relaxation in a fixed cell (56 atoms, 4 k-points, cell with vacuum, 6 steps): 2.5 min on 4 vCPUs (Intel Xeon 6975P-C).", "r²SCAN single point, 14 runs: from 16 s (28 atoms, 9 k-points, cell with vacuum) to 4.5 min (84 atoms, 25 k-points, cell with vacuum) on 16 vCPUs, summing to 17 min.", "r²SCAN single point, 4 runs: from 38 s (14 atoms, 72 k-points) to 2.5 min (56 atoms, 9 k-points, cell with vacuum) on 4 vCPUs (Intel Xeon), summing to 5.3 min.", "r²SCAN single point with band energies, 3 runs (cell with vacuum): from 1.7 min (42 atoms, 18 k-points, bands at 18 k-points) to 6.2 min (84 atoms, 25 k-points, bands at 14 k-points) on 16 vCPUs, summing to 10 min.", "r²SCAN single point with band energies, 2 runs (14 atoms, bands at 1 k-point): 16 s (45 k-points) and 18 s (81 k-points) on 4 vCPUs (Intel Xeon).", "HSE06 single point with band energies (14 atoms, 45 k-points, bands at 6 k-points): 24 s on 16 vCPUs (AMD EPYC).", "HSE06 single point, 3 runs (cell with vacuum): from 91 s (28 atoms, 9 k-points) to 4.3 min (28 atoms, 8 k-points) on 16 vCPUs, summing to 8.3 min.", "Together these used 20 vCPU-hours.", "These runs were for 4 cuts of its faces together."]}}